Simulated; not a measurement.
{"formula": "La2FeN2", "space_group": "I4/mmm", "property": "magnetic ground state among collinear orders", "method": {"name": "r²SCAN", "program": "dft", "known_error": "On metals of V to Ni other than oxides and halides in our tests, it told rightly whether a magnet has a net moment or is an antiferromagnet in 82 of 96, made strong magnets' net moments 14% too large on average, and gave moments to 13 of 22 that have no magnetic order. Its competing phases and elements may have used any of our builds. Put on one zero, their energies agreed within 0.13 meV per atom in nine of ten, but about one magnetic run in fifty ended in another state."}, "notes": ["The moments are spins alone, and a site's is that within a sphere whose radius is about 0.4 of its atom's shortest bond.", "Plain r²SCAN's moments in the antiferromagnetic metals that we tested were about right where the measured ones are large, but 1 to 2 μB too high where those are about 2 μB or less. Plain r²SCAN also gives moments, small or large, to many metals that have no magnetic order.", "r²SCAN puts the magnetic metals Cr, Fe and Co too low in energy beside many of their compounds, so this crystal's energy above the hull may be too high."], "caution": "Some of these results are doubtful; see the notes after them.", "values": {"magnetic_order": "antiferromagnetic", "kind_of_order_is_decided_in_this_method": false, "net_moment_μB_per_formula_unit": 0.0, "site_moments_μB": {"La": [0.04, -0.04], "Fe": [2.38, -2.38], "N": [0.03, -0.03]}, "list_of_orders": [{"order": "parallel spins", "energy_meV_per_magnetic_atom": 0}, {"order": "the ground state's order (spins opposed in none of the Fe–Fe pairs at 3.79 Å and all at 6.68 Å)", "energy_meV_per_magnetic_atom": 3.9}, {"order": "spins opposed in 1/4 of the Fe–Fe pairs at 3.79 Å and 1/4 at 6.68 Å", "energy_meV_per_magnetic_atom": 56}, {"order": "spins opposed in half of the Fe–Fe pairs at 3.79 Å and half at 6.68 Å", "energy_meV_per_magnetic_atom": 94}, {"order": "spins opposed in all of the Fe–Fe pairs at 3.79 Å and half at 6.68 Å", "energy_meV_per_magnetic_atom": 154}]}, "structure": {"cell": {"a": 3.795, "c": 12.226}, "sites": [["La", "4e", 0, 0, 0.3547], ["Fe", "2a", 0, 0, 0], ["N", "4e", 0, 0, 0.153]], "relaxed_in": "r²SCAN", "starting_structure": "a calculated one from the Alexandria database"}, "ground_state": {"method": "r²SCAN", "program": "dft", "energy_above_hull_meV_per_atom": 26}, "notes_on_the_results": {"notes": ["By their coarse meshes of k-points, the list's energies can be several meV off.", "The magnetic order is undecided, since the lowest states are too close to rank with confidence. One of them has a net moment of 2.4 μB per formula unit, and the values are for another. Spins are parallel out to 5.37 Å, and opposed in all of the Fe–Fe pairs at 6.68 Å and in none at 7.59 Å. The spins form alternating (001) layers, 6.1 Å apart.", "This is the lowest state found from ten collinear starts. The list's distances and energies, per Fe, are from rougher runs with fewer k-points, on the structure relaxed from parallel spins. With the two compared states relaxed and with the full k-points, this state lies 0.5 meV per Fe below parallel spins. The list leaves out the state without moments, which lies at +1495."]}}